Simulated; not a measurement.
{"formula": "Cs3SrHg2F9", "space_group": "P-3m1", "property": "orbital make-up of the electronic states", "method": {"name": "r²SCAN, with Löwdin's projections of the states", "program": "our DFT code", "known_error": "In our tests on 61 crystals, our DFT code and VASP agreed within 0.05 eV on a centre and 1 point on a share nine times in ten, but another choice of orbitals often changes a share by 10 to 60% of itself, and typically moves a centre by 0.1 eV, or by 0.3 for an early metal's d and 0.7 for a metal's p."}, "notes": ["Our DFT code projects the states on free atoms' orbitals, made orthogonal by Löwdin's method, and our own script averages over energy, so counts and shares are approximate.", "A shell's centre is the mean energy of the middle 80% of its filled states, over all its element's atoms, and its marks are the means around their 10% and 90% points. Its count includes its share of the bonds, so a formally empty shell has one too.", "What a shell has below the lowest energy that is counted, as in the 2s bands of N, O and F, is left out, so its count can be short.", "Energies are from the valence-band top, and states are counted down to −12 eV, or −17 for Cs 5p and Hg 5d. A shell may have gaps between its marks, so its centre is a mean and needn't be a level. Weight in a distant band can pull a mark far out, and the centre too.", "The shares of the highest filled and the lowest empty state are means over any states that are degenerate with them. Those within 0.3 eV can differ, since a flatter band nearby can outweigh that state.", "The empty d shell of Sr is projected on for the shares, and not for the counts.", "The empty d shell of Cs isn't projected on, so the other atoms' shares take in part of that weight.", "The d shell of Sr is wide enough to take in part of the neighbours' states, so its weight in the filled states can be too high.", "These states are calculated without spin–orbit coupling, which would split Cs 5p and Hg 5d.", "The remaining notes are on the crystal's structure and ground state.", "The gap of a halide in r²SCAN is typically 25 to 35% too narrow, by our tests.", "With spin–orbit coupling a gap in r²SCAN is usually too narrow, so it needn't be nearer the real one than the gap without."], "caution": "Some of these results are doubtful; see the notes after them.", "structure": {"cell": {"a": 6.561, "c": 8.061}, "sites": [["Cs", "1a", 0, 0, 0], ["Cs", "2d", "1/3", "2/3", 0.3225], ["Sr", "1b", 0, 0, 0.5], ["Hg", "2d", "1/3", "2/3", 0.836], ["F", "3e", 0.5, 0, 0], ["F", "6i", 0.1691, 0.8309, 0.6722]], "relaxed_in": "r²SCAN", "starting_structure": "a calculated one from the Alexandria database"}, "values": {"filled_shells": {"Cs 5p": {"electrons_per_atom": 6.0, "centre_eV": -6.03, "lower_mark_eV": -6.2, "upper_mark_eV": -5.3}, "Hg 5d": {"electrons_per_atom": 9.9, "centre_eV": -3.94, "lower_mark_eV": -5.3, "upper_mark_eV": -1.1}, "F 2p": {"electrons_per_atom": 5.8, "centre_eV": -2.21, "lower_mark_eV": -4.3, "upper_mark_eV": -1.3}}, "shares_within_0.3_eV_of_the_valence_band_top_percent": {"F 2p": 62, "Hg 5d": 35, "Sr 4d": 1, "the rest": 2}, "shares_within_0.3_eV_of_the_conduction_band_bottom_percent": {"F 2p": 14, "the rest": 86}, "shares_of_the_highest_filled_state_percent": {"F 2p": 64, "Hg 5d": 34, "the rest": 1}, "shares_of_the_lowest_empty_state_percent": {"F 2p": 11, "the rest": 89}}, "ground_state": {"method": "r²SCAN", "program": "our DFT code", "energy_above_hull_meV_per_atom": 16, "magnetic_order": "none"}, "notes_on_the_results": {"notes": ["The highest energy at which Cs 5p holds most of the states is −5.70 eV, and the next band begins 0.25 eV above that.", "The rest of the states lies in shells that aren't named, such as most elements' outer s, or in no orbital, as between the atoms. At the conduction-band bottom it is so large that the named shells are a poor description. Most metals' empty p shells aren't projected on, so their neighbours' counts and shares take in part of that weight."]}, "run_times": {"this_property": ["Our DFT code, r²SCAN single point with density of states, 2 runs (15 atoms, 75 k-points, 700-point k-mesh for the density of states): 16 to 17 s each on 16 vCPUs (Intel Xeon).", "Of these, the runs added for the analysis of the shells (methods run: r²SCAN) used 4.5 vCPU-minutes.", "Of these, the runs added for the analysis of the band edges (methods run: r²SCAN) used 4.3 vCPU-minutes.", "A calculation may also rest on runs that weren't added for it."]}}